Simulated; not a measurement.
{"formula": "C10H15ClCuN2O2S", "space_group": "P-1", "property": "orbital make-up of the electronic states", "method": {"name": "r²SCAN+rVV10, with Löwdin's projections of the states", "program": "our DFT code", "known_error": "In our tests on 61 crystals, our DFT code and VASP agreed within 0.05 eV on a centre and 1 point on a share nine times in ten, but another choice of orbitals often changes a share by 10 to 60% of itself, and typically moves a centre by 0.1 eV, or by 0.3 for an early metal's d and 0.7 for a metal's p."}, "notes": ["Our DFT code projects the states on free atoms' orbitals, made orthogonal by Löwdin's method, and our own script averages over energy, so counts and shares are approximate.", "A shell's centre is the mean energy of the middle 80% of its filled states, over all its element's atoms, and its marks are the means around their 10% and 90% points. Its count includes its share of the bonds, so a formally empty shell has one too.", "Energies are from the valence-band top, and states are counted down to −12 eV. A shell may have gaps between its marks, so its centre is a mean and needn't be a level. Weight in a distant band can pull a mark far out, and the centre too.", "The shares of the highest filled and the lowest empty state are means over any states that are degenerate with them. Those within 0.3 eV can differ, since a flatter band nearby can outweigh that state.", "The rest of the states lies in shells that aren't named, such as most elements' outer s, or in no orbital, as between the atoms. Most metals' empty p shells aren't projected on, so their neighbours' counts and shares take in part of that weight.", "The remaining notes are on the crystal's structure and ground state.", "r²SCAN binds monovalent Cu in oxides too weakly against divalent Cu and the metal, by about 0.1 eV for each Cu atom in our test against measurement. So it makes Cu₂O unstable against CuO and Cu, though the real one is stable. r²SCAN binds monovalent Cu in halides too weakly against divalent Cu and the metal, by 0.3 to 0.5 eV for each Cu atom in our tests against measurement. So it makes the real CuCl, CuBr and CuI unstable, and halides with less Cu too stable.", "Without a U, the gap in r²SCAN+rVV10 of a compound with moments on an open d shell can be several times too narrow.", "r²SCAN+rVV10 can choose the wrong magnetic order, or give one to a crystal that really has none."], "caution": "Some of these results are doubtful; see the notes after them.", "values": {"filled_shells": {"N 2p": {"electrons_per_atom": 3.7, "centre_eV": -5.07, "lower_mark_eV": -10.0, "upper_mark_eV": -1.3}, "H 1s": {"electrons_per_atom": 0.6, "centre_eV": -6.1, "lower_mark_eV": -9.9, "upper_mark_eV": -3.0}, "Cu 3d": {"electrons_per_atom": 9.4, "centre_eV": -2.4, "lower_mark_eV": -4.4, "upper_mark_eV": -0.9}, "C 2p": {"electrons_per_atom": 2.8, "centre_eV": -5.89, "lower_mark_eV": -9.5, "upper_mark_eV": -2.5}, "O 2p": {"electrons_per_atom": 4.6, "centre_eV": -4.06, "lower_mark_eV": -7.8, "upper_mark_eV": -1.3}, "S 3p": {"electrons_per_atom": 3.8, "centre_eV": -3.89, "lower_mark_eV": -7.1, "upper_mark_eV": -1.0}, "Cl 3p": {"electrons_per_atom": 5.7, "centre_eV": -2.16, "lower_mark_eV": -3.7, "upper_mark_eV": -1.1}}, "shares_within_0.3_eV_of_the_valence_band_top_percent": {"Cu 3d": 26, "S 3p": 24, "N 2p": 18, "Cl 3p": 13, "O 2p": 6, "C 2p": 4, "H 1s": 3, "the rest": 7}, "shares_within_0.3_eV_of_the_conduction_band_bottom_percent": {"Cu 3d": 49, "N 2p": 14, "S 3p": 13, "Cl 3p": 9, "C 2p": 3, "O 2p": 2, "H 1s": 2, "the rest": 8}, "shares_of_the_highest_filled_state_percent": {"Cu 3d": 26, "S 3p": 23, "N 2p": 18, "Cl 3p": 14, "O 2p": 6, "C 2p": 4, "H 1s": 3, "the rest": 6}, "shares_of_the_lowest_empty_state_percent": {"Cu 3d": 49, "N 2p": 14, "S 3p": 13, "Cl 3p": 8, "C 2p": 3, "H 1s": 2, "O 2p": 2, "the rest": 8}}, "structure": {"cell": {"a": 7.223, "b": 8.128, "c": 10.692, "alpha": 78.23, "beta": 79.58, "gamma": 85.42}, "sites": [["N", "2i", 0.2064, 0.1412, 0.1301], ["N", "2i", 0.2469, 0.0053, 0.3664], ["H", "2i", 0.1157, 0.0152, 0.6606], ["H", "2i", 0.1219, 0.3548, 0.0101], ["H", "2i", 0.1596, 0.2212, 0.8175], ["H", "2i", 0.2152, 0.7779, 0.3073], ["H", "2i", 0.2303, 0.4578, 0.6156], ["H", "2i", 0.258, 0.5341, 0.4463], ["H", "2i", 0.2503, 0.5745, 0.8173], ["H", "2i", 0.2795, 0.9153, 0.8406], ["H", "2i", 0.3363, 0.7623, 0.0566], ["H", "2i", 0.3428, 0.1002, 0.6147], ["H", "2i", 0.4179, 0.3708, 0.5082], ["H", "2i", 0.4458, 0.8462, 0.2714], ["H", "2i", 0.4293, 0.757, 0.6667], ["H", "2i", 0.4304, 0.5455, 0.9144], ["H", "2i", 0.4652, 0.4599, 0.7719], ["Cu", "2i", 0.1956, 0.2375, 0.2904], ["C", "2i", 0.1708, 0.2246, 0.0145], ["C", "2i", 0.1937, 0.1483, 0.9079], ["C", "2i", 0.218, 0.0746, 0.5789], ["C", "2i", 0.256, 0.9803, 0.9215], ["C", "2i", 0.2643, 0.978, 0.1445], ["C", "2i", 0.2743, 0.9523, 0.4869], ["C", "2i", 0.274, 0.4235, 0.521], ["C", "2i", 0.2912, 0.8941, 0.0413], ["C", "2i", 0.2975, 0.8915, 0.2768], ["C", "2i", 0.4028, 0.5672, 0.8152], ["O", "2i", 0.3423, 0.8096, 0.5305], ["O", "2i", 0.4849, 0.7202, 0.7466], ["S", "2i", 0.1155, 0.2726, 0.5028], ["Cl", "2i", 0.1101, 0.5037, 0.2095]], "relaxed_in": "r²SCAN+rVV10", "starting_structure": "a measured one from the Crystallography Open Database"}, "ground_state": {"method": "r²SCAN+rVV10", "program": "our DFT code", "energy_above_hull_meV_per_atom": 196, "magnetic_order": "antiferromagnetic", "kind_of_order_is_decided_in_this_method": false}, "notes_on_the_results": {"notes": ["What a shell has below the lowest energy that is counted, as in the 2s bands of N, O and F, is left out, so its count can be short. That limit may run through a band here, so the marks and centres of N 2p may depend on it.", "The remaining notes are on the crystal's structure and ground state.", "The magnetic order is undecided, since the lowest states are too close to rank with confidence.", "The gap depends on the order: in r²SCAN+rVV10 and on the same k-points, another state, with a net moment of 1.0 μB per formula unit, has a gap that is 0.07 eV narrower."]}, "run_times": {"this_property": ["Our DFT code, r²SCAN+rVV10 single point with density of states (64 atoms, 48 k-points, 336-point k-mesh for the density of states, spin-polarised): 22 min on 16 vCPUs (AMD EPYC)."]}}